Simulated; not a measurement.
{"formula": "SrPt3P", "space_group": "P4/nmm", "property": "phonon spectrum", "method": {"name": "harmonic phonons by finite displacements in r²SCAN", "program": "Our DFT code for the forces and phonopy 4.13 for the interpolation, with our own scripts for the force constants and sums", "known_error": "In our tests of r²SCAN, 11 of 136 crystals with a measured structure had an imaginary mode, and in 7 crystals whose lowest mode was at 20i to 73i cm⁻¹, VASP's lay within 9 cm⁻¹ of it."}, "notes": ["The force constants are from frozen waves at 6 distinct wavevectors, on a superlattice that is at least 10 Å across. The softest waves were calculated again with more k-points.", "The electrons are smeared by 0.15 eV, which weakens any anomaly that comes from the Fermi surface.", "The zone's boundary is listed only where a wave doubles the cell.", "In a metal an imaginary mode can depend on the functional: in our test on a compound without moments, one of about 70i cm⁻¹ in r²SCAN was a real 75 in PBEsol.", "The k-points can move a metal's low modes far: in our tests a denser mesh raised one by half in one metal, and made a large imaginary one real in another.", "The dispersion's lines are in the reciprocal axes of the conventional cell, and run from Γ up to the wave that doubles the primitive cell. A point with * is interpolated, which is least sure for the lowest branches, and can make a real mode imaginary. A mode with * that lies below the lowest calculated one may be the interpolation's own error.", "A negative frequency is an imaginary one.", "The values leave out spin–orbit coupling."], "caution": "Some of these results are doubtful; see the notes after them.", "values": {"has_imaginary_modes": true, "most_imaginary_frequency_cm-1": -17, "most_imaginary_at": "A", "highest_frequency_cm-1": 436, "optical_frequencies_at_gamma_cm-1": [-11, 62, 65, 65, 70, 70, 91, 99, 99, 103, 103, 105, 107, 109, 115, 143, 151, 154, 154, 164, 164, 279, 279, 322, 322, 411, 429], "frequencies_at_zone_boundary_cm-1": {"A": [-17, -17, 23, 23, 76, 76, 81, 81, 89, 89, 96, 96, 96, 96, 112, 112, 117, 117, 138, 138, 146, 146, 162, 162, 272, 272, 322, 322, 414, 414], "M": [-11, -11, 15, 15, 67, 67, 74, 74, 78, 78, 91, 91, 101, 101, 120, 120, 123, 123, 133, 133, 138, 138, 163, 163, 278, 278, 319, 319, 421, 421], "Z": [16, 46, 46, 59, 59, 60, 64, 64, 88, 88, 98, 98, 98, 106, 106, 107, 108, 113, 131, 156, 156, 166, 166, 172, 281, 281, 325, 325, 404, 436], "X": [20, 20, 45, 45, 60, 60, 62, 62, 86, 86, 92, 92, 102, 102, 106, 106, 125, 125, 131, 131, 151, 151, 159, 159, 290, 290, 298, 298, 423, 423], "R": [23, 23, 51, 51, 62, 62, 73, 73, 87, 87, 97, 97, 97, 97, 100, 100, 118, 118, 146, 146, 157, 157, 160, 160, 286, 286, 298, 298, 420, 420]}, "dispersion_cm-1": {"(ζ, 0, 0)": {"ζ = 0": [-11, 0, 0, 0, 62, 65, 65, 70, 70, 91, 99, 99, 103, 103, 105, 107, 109, 115, 143, 151, 154, 154, 164, 164, 279, 279, 322, 322, 411, 429], "ζ = 1/4*": [-17, 26, 32, 38, 57, 62, 67, 72, 78, 84, 90, 96, 96, 102, 106, 108, 113, 123, 138, 142, 151, 155, 161, 163, 280, 284, 310, 315, 416, 428], "ζ = 1/2": [20, 20, 45, 45, 60, 60, 62, 62, 86, 86, 92, 92, 102, 102, 106, 106, 125, 125, 131, 131, 151, 151, 159, 159, 290, 290, 298, 298, 423, 423]}, "(ζ, ζ, 0)": {"ζ = 0": [-11, 0, 0, 0, 62, 65, 65, 70, 70, 91, 99, 99, 103, 103, 105, 107, 109, 115, 143, 151, 154, 154, 164, 164, 279, 279, 322, 322, 411, 429], "ζ = 1/4*": [-20, 27, 41, 42, 50, 65, 72, 79, 81, 82, 87, 90, 94, 96, 112, 114, 114, 124, 135, 137, 147, 154, 158, 165, 277, 295, 297, 319, 417, 426], "ζ = 1/3*": [-21, 23, 33, 40, 54, 69, 73, 73, 82, 88, 90, 90, 92, 92, 117, 118, 118, 128, 128, 135, 144, 147, 160, 165, 278, 287, 306, 319, 419, 424], "ζ = 1/2": [-11, -11, 15, 15, 67, 67, 74, 74, 78, 78, 91, 91, 101, 101, 120, 120, 123, 123, 133, 133, 138, 138, 163, 163, 278, 278, 319, 319, 421, 421]}, "(0, 0, ζ)": {"ζ = 0": [-11, 0, 0, 0, 62, 65, 65, 70, 70, 91, 99, 99, 103, 103, 105, 107, 109, 115, 143, 151, 154, 154, 164, 164, 279, 279, 322, 322, 411, 429], "ζ = 1/4*": [12, 31, 31, 62, 63, 64, 64, 66, 66, 89, 99, 99, 99, 104, 104, 106, 108, 111, 140, 155, 155, 164, 165, 165, 280, 280, 323, 323, 407, 433], "ζ = 1/2": [16, 46, 46, 59, 59, 60, 64, 64, 88, 88, 98, 98, 98, 106, 106, 107, 108, 113, 131, 156, 156, 166, 166, 172, 281, 281, 325, 325, 404, 436]}}, "density_of_states": {"bin_width_cm-1": 25, "percent_of_modes": [3, 7, 14, 19, 16, 9, 11, 0, 0, 0, 0, 7, 6, 0, 0, 0, 5, 2], "percent_imaginary": 2.0}, "mean_frequency_cm-1": null, "zero_point_energy_meV_per_atom": null, "vibrational_entropy_J_per_K_mol_atoms": null, "isochoric_heat_capacity_J_per_K_mol_atoms": null}, "structure": {"origin_choice": 2, "cell": {"a": 5.834, "c": 5.416}, "sites": [["Sr", "2a", 0.75, 0.25, 0], ["Pt", "2c", 0.25, 0.25, 0.1367], ["Pt", "4e", 0, 0, 0.5], ["P", "2c", 0.25, 0.25, 0.724]], "relaxed_in": "r²SCAN", "starting_structure": "a calculated one from the Materials Cloud three-dimensional crystals database, as copied in the data set Massive Atomic Diversity"}, "ground_state": {"method": "r²SCAN", "program": "our DFT code", "energy_above_hull_meV_per_atom": 0, "magnetic_order": "none"}, "notes_on_the_results": {"notes": ["There are imaginary modes at 3 of the 6 wavevectors that were calculated. The lowest calculated mode is 17i cm⁻¹ at A. It has 100% of its kinetic energy on Pt, and moves the atoms mostly perpendicular to c. Pt moves furthest. So the crystal, as calculated, would probably distort at 0 K, unless zero-point motion prevents it. Heat can make such a structure stable, which harmonic phonons can't show.", "The sums over the modes don't count as values, since they need every mode to be real. With every imaginary mode, which is 2.0% of all, taken as a real one of the same size, the sums over the zone give a mean frequency of 144 cm⁻¹, a zero-point energy of 26.9 meV per atom, and at 298 K an entropy of 41.6 and a heat capacity of 23.5 J/(K·mol of atoms). The lowest gap in the spectrum runs from 172 to 272 cm⁻¹."]}, "run_times": {"this_property": ["Our DFT code, r²SCAN single point (10 atoms, 576 k-points): 24 s on 4 vCPUs (AMD EPYC).", "Our DFT code, r²SCAN single point, 51 runs: from 15 s (10 atoms, 1,152 k-points) to 3.1 min (20 atoms, 576 k-points) on 16 vCPUs, summing to 61 min.", "phonopy, phonon spectrum and thermal properties from given force constants (10 atoms): 1 s on 4 vCPUs (AMD EPYC).", "phonopy, phonon density of states from given force constants (10 atoms): 2 s on 4 vCPUs (AMD EPYC).", "phonopy, phonon dispersion from given force constants (10 atoms): 1 s on 4 vCPUs (AMD EPYC).", "Together these used 16 vCPU-hours."]}}